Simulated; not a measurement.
{"property": "formation energy and charge levels of a defect in a 2D semiconductor or insulator", "host": "monolayer SnSe₂ (1T)", "formula": "SnSe2", "defect": "an adatom of Ni", "symbol": "Ni_ad", "series": ["Adatoms on monolayer SnSe₂, with what is put in changing", "Monolayers with Ni as an adatom, with the host changing"], "method": "Plane-wave PAW DFT in our DFT code, on a free-standing monolayer that repeats only in its plane, with no symmetry and no vibrations. r²SCAN+rVV10 made 91 rough relaxations in a cell of 36 sites at one k-point, from different sites, remade bonds, random moves and net spins, and from the lowest neutral shapes among 120 relaxations in the learned potential PET-MAD and in another. r²SCAN+rVV10 relaxed the lowest few at each charge in the main cell of 108 sites at Γ, and HSE06, which has no dispersion here, relaxed the lowest few of those, and each charge's shape at the next. r²SCAN+rVV10 also tried HSE06's lowest. rev-vdW-DF2 relaxed only r²SCAN+rVV10's lowest, or failing that HSE06's. Each of these three functionals has its own lattice, which is held. Forces were brought under 0.025 eV/Å. The charges from −2 to +2 were tried. The screened hybrid is a single point on HSE06's structure. It is r²SCAN with a share of exact exchange that follows the sheet's calculated screening, from 10% at short range to 100% at long range. Spin–orbit coupling is only in the values that name it, which are single points with any moment along the normal. Each listed charge's lowest state in the main cell was tested by our DFT code's search for lower electronic states. A charged cell is corrected to a lone defect by our own form of the dielectric-slab correction (after Komsa and others, Phys. Rev. X 4, 031044), with r²SCAN+rVV10's static polarisabilities and the far atoms' potentials.", "lab_check_and_known_error": "This kind missed its lab check for levels, sites and ionisation energies, and passed it for the type of doping. The levels were measured by tunnelling in Mo and W dichalcogenides on substrates, while these sheets are free, and are themselves uncertain by 0.1 to 0.35 eV. With spin–orbit shifts added, HSE06's one-electron levels missed 21 measured depths by 0.30 eV on average (14% of the gap, against a mark of 10%), mostly by being shallower, and ordered 87% of clearly different pairs rightly. Its charge transition levels missed 12 by 0.29 eV (15%), the screened hybrid's by 0.27 (14%), and both ordered only 55% rightly. HSE06 had the measured type of doping in 24 of 26 cases, and the site, shape or spin in 10 of 14, some of them measured on thicker crystals, and two hosts' ionisation energies missed by 3% on average. Before doubtful measurements were set aside those were 25 of 29, 10 of 15 and, for three hosts, 6%. No formation energy was checked against a measurement. In r²SCAN+rVV10, and mostly in Mo and W dichalcogenides, a cell about twice as large moved formation energies and levels by 0.02 eV on average (under 1% of the mean energy or gap), though a shallow carrier's can move by 0.2. In that functional VASP repeated 49 formation energies to 0.02 eV on average (0.7% of their mean size), and 99 levels to under 0.01 eV (0.3% of the gap). In 59 cases from across this kind, a search with three times the starts found an HSE06 state that was over 0.1 eV lower (4% of a typical gap) at 10 of 195 charges, by up to 0.85 eV, though at none in a Mo or W dichalcogenide.", "definitions": "A defect counts as named while its guests stay near their sites and no other atom leaves its own by most of a bond. Other defects of the same atoms, such as swaps, weren't searched in full. Charge transition levels are thermodynamic, between the lowest shapes and spins found at each charge, and include the weakly screened energy of charging a sheet in vacuum. Of the band gaps, only the screened hybrid's and G₀W₀'s have that energy too, so a level just beyond another method's edge (a negative depth) can be inside a free sheet's gap. The screened hybrid's depths can be a few tenths of an eV too large, as its gap is mostly wider than G₀W₀'s and lacks spin–orbit coupling. A substrate or a dielectric would narrow the gap, and make donors and acceptors shallower. A carrier spreads over the cell if its mean weight on the outer half of the atoms is over 60% of that on all. A charge that is only such a carrier isn't counted, and a method that doesn't hold a charge has no value for its levels. A defect that is positive at mid-gap acts as a donor, and one that is negative as an acceptor, while a neutral one may still be a deep trap. There two charges are given where a level lies within 0.1 eV, and a neutral defect's spread carrier counts as given up. The screening length is 2π times the in-plane polarisability. One-electron levels are Kohn–Sham eigenvalues above that method's valence band, aligned by the far atoms with no charge correction. They're among the ten bands on either side of the last filled one, less those that spread over the cell. Without spin or spin–orbit coupling each holds two electrons. HSE06's solid reservoirs have r²SCAN+rVV10's cells, which are scaled to its own minimum unless they hold layers, chains or molecules. In a limit that is rich in one of the host's elements, the monolayer sets the other's, and no further compound is considered. A method in which the monolayer is unstable against its elements has no such limits. Heights count from the bent sheet, and nearest atoms are in Å from the defect's middle, with z along the normal. Moments are Hirshfeld's. A small v is a vacancy.", "notes": ["The functionals differ over magnetic metals, and HSE06 suits them least, so formation energies from metallic Ni are less sure, though the levels don't rest on that. In HSE06, r²SCAN+rVV10 and rev-vdW-DF2 that metal has 0.9, 0.7 and 0.6 μB, and a cohesion of 3.4, 4.8 and 4.9 eV an atom.", "Ni_ad(+2) is counted, in r²SCAN+rVV10 and the runs that start from it, with another shape. There: One Ni lies 0.10 Å beyond the sheet's outer plane of atoms, in line with a site of Sn along the normal, with 3 Se at 2.26 Å and 1 Sn at 2.43 Å. Of the host's atoms, these have drawn apart: Se–Sn from 2.71 to 3.36 Å (×2) and Se–Sn from 2.71 to 3.37 Å. The sheet bends by 0.2 Å across the cell.", "Ni_ad(0) is counted, in r²SCAN+rVV10 and the runs that start from it, with a net spin of 0 μB.", "At the charge -1, r²SCAN+rVV10 didn't hold a further electron at the defect.", "At the charge -2, r²SCAN+rVV10 didn't hold a further electron at the defect."], "host_values": {"lattice_constants_Å": {"HSE06": [3.823], "r²SCAN+rVV10": [3.815], "rev-vdW-DF2": [3.848]}, "bonds_in_HSE06_Å": {"Sn–Se": [2.7]}, "band_gap_eV": {"HSE06": 1.52, "screened hybrid": 2.36, "r²SCAN+rVV10": 1.1, "rev-vdW-DF2": 0.71, "r²SCAN+rVV10 with spin–orbit coupling": 1.08, "G₀W₀ from r²SCAN, on HSE06's structure": 2.19}, "valence_band_from_the_vacuum_eV": {"HSE06": -6.58, "screened hybrid": -7.05, "r²SCAN+rVV10": -6.34, "rev-vdW-DF2": -6.17, "r²SCAN+rVV10 with spin–orbit coupling": -6.29}, "static_screening_length_in_r²SCAN+rVV10_Å": 57.8, "carriers_trapped_by_the_perfect_sheet": {"about": "In the same cells and methods, the sheet with no defect was searched for a pair of holes or of electrons that traps itself, from joined atoms and broken bonds, and in HSE06 for a single carrier, from a few distortions. A positive depth means that they are lower trapped than in the band, and a negative one that the state is metastable. No barrier to trapping was calculated, and none of this was checked against a measurement.", "states": [{"carriers": "two holes", "structure_in_HSE06": "Of the host's atoms, these have drawn together: Se–Se from 3.82 to 2.39 Å. Of the host's atoms, these have drawn apart: Se–Sn from 2.70 to 3.85 Å (×2). The sheet bends by 0.2 Å across the cell.", "transition": "(+2/0)", "above_the_valence_band_eV": {"HSE06": -0.08, "screened hybrid": 0.24, "r²SCAN+rVV10": -0.44}}]}, "formation_energy_eV_per_formula_unit": {"HSE06": -1.22, "r²SCAN+rVV10": -1.11, "rev-vdW-DF2": -0.81}}, "formation_energy_when_neutral_eV": {"caution": "Some of these results are doubtful; see the notes after them.", "from fcc Ni": {"HSE06": 0.07, "r²SCAN+rVV10": 0.34, "rev-vdW-DF2": 0.08}, "notes_on_the_results": {"caution": ["At the charge 0 the adatom has sunk in and pushed the atom under it towards the other face, nearly as a split interstitial, so this isn't a plain adatom's value. At the charge 0, r²SCAN+rVV10 has another shape or spin than HSE06, and rev-vdW-DF2 starts from that."]}}, "energy_released_as_the_free_neutral_atom_joins_the_sheet_eV": {"HSE06": 3.3, "r²SCAN+rVV10": 4.51, "rev-vdW-DF2": 4.8}, "charge_with_the_Fermi_level_at_mid_gap": {"HSE06": "+1", "screened hybrid": "+1", "r²SCAN+rVV10": "0", "rev-vdW-DF2": "0"}, "charges_stable_within_the_gap": {"HSE06": [1, 0], "screened hybrid": [1, 0]}, "charge_transition_levels": [{"transition": "(+2/+1)", "caution": "Some of these results are doubtful; see the notes after them.", "from_the_vacuum_eV": {"HSE06": -7.1, "screened hybrid": -7.26, "r²SCAN+rVV10": -6.91, "rev-vdW-DF2": -6.75, "r²SCAN+rVV10 with spin–orbit coupling": -6.89}, "above_the_valence_band_eV": {"HSE06": -0.52, "screened hybrid": -0.21, "r²SCAN+rVV10": -0.57, "rev-vdW-DF2": -0.57, "r²SCAN+rVV10 with spin–orbit coupling": -0.59}, "below_the_conduction_band_eV": {"HSE06": 2.04, "screened hybrid": 2.58, "r²SCAN+rVV10": 1.67, "rev-vdW-DF2": 1.29, "r²SCAN+rVV10 with spin–orbit coupling": 1.67}, "notes_on_the_results": {"caution": ["At the charge +1 the adatom has sunk in and pushed the atom under it towards the other face, nearly as a split interstitial, so this level may join two forms. In HSE06 and the screened hybrid the perfect sheet's own level for trapped holes is deeper than this one or within 0.2 eV of it, so in this step the defect holds them little better, if at all. At the charge +2, r²SCAN+rVV10 has another shape or spin than HSE06, and rev-vdW-DF2 starts from that."]}}, {"transition": "(+1/0)", "caution": "Some of these results are doubtful; see the notes after them.", "from_the_vacuum_eV": {"HSE06": -5.67, "screened hybrid": -5.7, "r²SCAN+rVV10": -5.9, "rev-vdW-DF2": -6.07, "r²SCAN+rVV10 with spin–orbit coupling": -5.9}, "above_the_valence_band_eV": {"HSE06": 0.91, "screened hybrid": 1.34, "r²SCAN+rVV10": 0.43, "rev-vdW-DF2": 0.11, "r²SCAN+rVV10 with spin–orbit coupling": 0.4}, "below_the_conduction_band_eV": {"HSE06": 0.61, "screened hybrid": 1.02, "r²SCAN+rVV10": 0.67, "rev-vdW-DF2": 0.61, "r²SCAN+rVV10 with spin–orbit coupling": 0.68}, "notes_on_the_results": {"caution": ["At the charges +1 and 0 the adatom has sunk in and pushed the atom under it towards the other face, nearly as a split interstitial, so this isn't a plain adatom's value. At the charge 0, r²SCAN+rVV10 has another shape or spin than HSE06, and rev-vdW-DF2 starts from that."]}}], "agreement_of_the_methods": "HSE06, r²SCAN+rVV10 and rev-vdW-DF2 agree on the sign of the formation energy from the elements, and span 0.27 eV, or 79% of the largest. HSE06, screened hybrid, r²SCAN+rVV10 and rev-vdW-DF2 disagree on its charge at mid-gap. From the vacuum, the 4 functionals' (+2/+1) levels span 0.51 eV, or 34% of HSE06's gap. From the vacuum, the 4 functionals' (+1/0) levels span 0.40 eV, or 26% of HSE06's gap.", "states": [{"charge": 2, "method": "HSE06", "net_spin_μB": 2, "structure": "One Ni lies 0.83 Å beyond the sheet's outer plane of atoms, in line with a site of Sn along the normal, with 3 Se at 2.31 and 2.37 (×2) Å and 1 Sn at 2.90 Å. Of the host's atoms, these have drawn apart: Se–Sn from 2.70 to 3.65 Å. The sheet bends by 0.2 Å across the cell.", "largest_moments_μB": ["Ni 1.51", "Se 0.13", "Se 0.09", "Se 0.09"], "Bader_charges_e": ["Ni +0.70"], "one_electron_levels_in_the_gap_eV": {"HSE06": ["1.35: down, empty, 54% on Se, 24% on Sn, 22% on Ni"], "r²SCAN+rVV10 with spin–orbit coupling": ["0.35 (×2): empty", "0.86: empty", "0.98: empty"]}, "charge_correction_eV": 2.29, "nearest_atoms": ["Ni 0.00 0.00 2.33", "Se 1.96 -1.14 1.88", "Se -0.23 2.18 1.44", "Se -2.00 -0.89 1.44", "Sn -0.40 0.23 -0.54"], "next_states_found": [{"higher_by_eV": {"HSE06": 0.38}, "net_spin_μB": 0, "structure": "One Ni lies 0.10 Å beyond the sheet's outer plane of atoms, in a hollow, with 3 Se at 2.24 (×2) and 2.27 Å and 1 Sn at 2.49 Å. Of the host's atoms, these have drawn apart: Se–Sn from 2.70 to 3.52 Å (×2). The sheet bends by 0.2 Å across the cell."}]}, {"charge": 1, "method": "HSE06", "net_spin_μB": 1, "structure": "One Ni lies 0.16 Å beyond the sheet's outer plane of atoms, in line with a site of Sn along the normal, with 3 Se at 2.33 (×2) and 2.35 Å and 1 Sn at 2.46 Å. Of the host's atoms, these have drawn apart: Se–Sn from 2.70 to 3.49 Å (×2).", "largest_moments_μB": ["Ni 1.00"], "Bader_charges_e": ["Ni +0.38"], "one_electron_levels_in_the_gap_eV": {"HSE06": ["1.37: up, empty, 63% on Se, 31% on Sn, 6% on Ni"], "r²SCAN+rVV10 with spin–orbit coupling": ["0.09 (×2): filled", "0.81: empty", "0.93: empty"]}, "charge_correction_eV": 0.57, "nearest_atoms": ["Ni 0.00 0.00 1.64", "Se 0.24 2.32 1.68", "Se -1.88 -1.37 1.67", "Se 2.03 -1.18 1.45", "Sn 0.24 -0.14 -0.80", "Se -1.85 1.07 -1.62", "Sn -1.74 3.26 0.10", "Sn -3.69 -0.13 0.10", "Se -3.62 2.09 1.62"], "next_states_found": [{"higher_by_eV": {"HSE06": 0.76}, "net_spin_μB": 3, "structure": "One Ni lies 0.48 Å beyond the sheet's outer plane of atoms, in line with a site of Sn along the normal, with 3 Se at 2.35 Å and 1 Sn at 2.69 Å. Of the host's atoms, these have drawn apart: Se–Sn from 2.70 to 3.31 Å (×3)."}]}, {"charge": 0, "method": "HSE06", "net_spin_μB": 2, "structure": "One Ni lies 0.14 Å beyond the sheet's outer plane of atoms, in line with a site of Sn along the normal, with 3 Se at 2.37 (×2) and 2.39 Å and 1 Sn at 2.47 Å. Of the host's atoms, these have drawn apart: Se–Sn from 2.70 to 3.37 Å, Se–Sn from 2.70 to 3.48 Å and Se–Sn from 2.70 to 3.49 Å.", "largest_moments_μB": ["Ni 1.27", "Sn 0.08", "Se 0.06", "Se 0.06", "Se 0.06", "Se 0.06"], "Bader_charges_e": ["Ni +0.45"], "one_electron_levels_in_the_gap_eV": {"HSE06": ["0.95: up, filled, 61% on Se, 29% on Sn, 10% on Ni"], "r²SCAN+rVV10 with spin–orbit coupling": ["0.48 (×4): filled"]}, "nearest_atoms": ["Ni 0.00 0.00 1.61", "Se 0.15 2.37 1.66", "Se -1.97 -1.32 1.65", "Se 2.07 -1.20 1.62", "Sn 0.09 -0.05 -0.85", "Sn -1.81 3.28 0.03", "Sn -3.75 -0.07 0.03", "Se -2.03 1.17 -1.75"], "next_states_found": [{"higher_by_eV": {"HSE06": 0.14}, "net_spin_μB": 0, "structure": "One Ni lies 0.09 Å beyond the sheet's outer plane of atoms, in line with a site of Sn along the normal, with 3 Se at 2.29 Å and 1 Sn at 2.36 Å. Of the host's atoms, these have drawn apart: Se–Sn from 2.70 to 3.29 Å (×2) and Se–Sn from 2.70 to 3.30 Å."}]}], "lowest_neutral_shapes_of_the_search": [{"method": "r²SCAN+rVV10, roughly, in the small cell", "above_the_lowest_eV": 0.0, "net_spin_μB": 0, "structure": "One Ni lies 0.06 Å beyond the sheet's outer plane of atoms, in line with a site of Sn along the normal, with 3 Se at 2.26 Å and 1 Sn at 2.37 Å. Of the host's atoms, these have drawn apart: Se–Sn from 2.71 to 3.32 Å (×2) and Se–Sn from 2.71 to 3.35 Å."}, {"method": "r²SCAN+rVV10, roughly, in the small cell", "above_the_lowest_eV": 1.46, "net_spin_μB": 0, "structure": "One Ni lies 1.07 Å beyond the sheet's outer plane of atoms, in line with a site of Se on the sheet's far side along the normal, with 3 Se at 2.29 Å."}], "run_times": ["r²SCAN+rVV10 single point in our DFT code (36 atoms): 18 s on 4 vCPUs (AMD EPYC).", "r²SCAN+rVV10 rough relaxations of the search, up to eight in turn, in our DFT code, 18 runs (37 atoms): 72 to 2,527 s each on 4 vCPUs (AMD EPYC, Intel Xeon).", "relaxations with a learned potential, and not DFT (37 atoms): 8 s on one shared H100.", "relaxations with the learned potential PET-MAD, and not DFT (37 atoms): 98 s on 16 vCPUs (Intel Xeon).", "r²SCAN+rVV10 single point in our DFT code, 5 runs (108 to 109 atoms): 45 to 231 s each on 16 vCPUs (AMD EPYC, Intel Xeon).", "r²SCAN+rVV10 relaxation in our DFT code, 13 runs (109 atoms): 127 to 439 s each on 16 vCPUs (AMD EPYC, AMD EPYC 9755, Intel Xeon).", "HSE06 single point in our DFT code (108 atoms): 14 s on one H200.", "HSE06 relaxation in our DFT code, 12 runs (109 atoms): 12 to 54 s each on one H200.", "HSE06 search for a lower electronic state in our DFT code, 3 runs (109 atoms): 59 to 66 s each on one H200.", "r²SCAN+rVV10 search for a lower electronic state in our DFT code, 4 runs (109 atoms): 246 to 3,213 s each on 16 vCPUs (AMD EPYC, Intel Xeon).", "screened hybrid single point in our DFT code (108 atoms): 36 s on one H200.", "screened hybrid single point with a search for a lower electronic state in our DFT code, 3 runs (109 atoms): 121 to 153 s each on one H200.", "rev-vdW-DF2 single point in our DFT code (108 atoms): 47 s on 16 vCPUs (AMD EPYC).", "rev-vdW-DF2 relaxation with a search for a lower electronic state in our DFT code, 3 runs (109 atoms): 205 to 506 s each on 16 vCPUs (AMD EPYC, Intel Xeon).", "r²SCAN+rVV10 spin–orbit single point in our DFT code (108 atoms): 14 s on one H200.", "r²SCAN+rVV10 spin–orbit single point with a search for a lower electronic state in our DFT code, 3 runs (109 atoms): 19 to 43 s each on one H200.", "HSE06 search for a lower electronic state in our DFT code (109 atoms): 105 s on one H100."]}